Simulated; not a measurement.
{"material": "amorphous In₁₃Se₈₇", "nominal_atomic_percent": {"In": 13.0, "Se": 87.0}, "how_its_cells_were_made": "A learned potential (a NEP) cooled 6 melts of about 100 atoms (starting temperature 1200 K) at 0.7 K/ps, under 0.3 GPa, and another, PET-MAD, annealed them. VASP, in r²SCAN+rVV10 without spin, then relaxed each glass's atoms and volume at 0 K. The melts were cooled under a load, which was chosen to bring six trial glasses near their measured densities. So fast a quench leaves more disorder than a real glass has, and the composition may really crystallise or unmix.", "cell": "Number 6 of 6. One cell's values scatter about the glass's.", "atoms_in_the_cell": {"In": 12, "Se": 85}, "structure": {"method": "A learned potential's quench, last relaxed in r²SCAN+rVV10 by our DFT code.", "cubic_cell_side_angstrom": 14.229, "positions_angstrom": {"In": [[13.06, 1.35, 9.3], [11.99, 11.26, 4.68], [1.47, 12.87, 9.01], [1.18, 10.6, 4.7], [12.24, 4.22, 6.84], [12.53, 7.43, 5.37], [0.45, 5.05, 10.23], [3.33, 6.94, 7.34], [4.02, 13.22, 5.25], [14.11, 0.5, 5.81], [5.6, 10.86, 8.39], [5.74, 10.59, 3.93]], "Se": [[8.91, 12.82, 8.22], [1.19, 13.04, 1.16], [7.2, 2.09, 6.15], [0.41, 2.97, 1.1], [13.53, 13.43, 11.89], [13.91, 6.46, 1.0], [7.0, 7.71, 8.78], [11.4, 10.6, 13.26], [0.11, 3.29, 8.09], [1.65, 10.23, 7.22], [4.97, 6.57, 3.84], [2.07, 3.52, 13.83], [2.88, 5.48, 0.81], [0.95, 0.68, 10.85], [6.43, 5.36, 9.07], [8.62, 4.69, 8.43], [6.26, 12.1, 6.06], [1.6, 5.79, 4.2], [13.26, 4.3, 12.22], [6.63, 8.2, 3.41], [1.07, 10.82, 10.62], [11.44, 10.21, 7.02], [3.33, 2.5, 8.76], [9.73, 9.45, 2.61], [7.66, 7.85, 14.13], [10.81, 4.4, 0.58], [1.92, 7.19, 11.6], [2.49, 0.02, 7.02], [7.12, 2.34, 1.81], [11.22, 2.98, 2.59], [7.52, 4.36, 3.04], [5.18, 1.21, 11.68], [11.59, 6.5, 1.22], [3.84, 9.45, 6.74], [11.85, 6.69, 7.9], [2.49, 13.91, 13.59], [11.32, 4.31, 10.87], [9.7, 11.58, 3.55], [0.96, 6.41, 6.47], [4.27, 12.47, 10.04], [5.33, 11.51, 0.21], [8.24, 10.63, 8.85], [8.95, 5.48, 6.3], [13.84, 7.25, 9.08], [8.83, 13.24, 13.58], [13.46, 9.19, 3.66], [3.28, 11.41, 3.42], [1.72, 9.37, 0.22], [4.57, 13.79, 0.36], [6.03, 3.2, 12.67], [3.04, 4.21, 10.39], [12.56, 5.0, 4.42], [11.36, 9.55, 11.17], [10.63, 7.39, 11.74], [2.8, 7.64, 3.51], [5.31, 5.8, 6.11], [8.85, 3.39, 4.81], [9.94, 7.9, 4.5], [4.88, 0.78, 3.59], [9.13, 10.92, 13.8], [1.28, 2.51, 4.77], [5.48, 1.74, 9.39], [5.39, 8.81, 10.22], [11.54, 1.06, 5.05], [9.34, 9.29, 6.48], [0.18, 7.95, 13.39], [10.72, 2.05, 7.02], [8.31, 7.62, 11.84], [4.36, 6.54, 13.62], [0.1, 11.16, 0.4], [12.13, 0.63, 13.07], [6.85, 11.88, 1.93], [10.38, 0.97, 1.65], [13.22, 13.34, 7.95], [12.4, 14.12, 1.15], [10.88, 2.0, 10.51], [3.31, 10.8, 11.41], [8.19, 13.64, 11.4], [7.96, 2.49, 13.85], [6.54, 5.84, 0.26], [14.01, 12.77, 4.05], [3.84, 6.61, 9.93], [5.14, 2.48, 5.21], [1.87, 1.8, 2.64], [10.19, 13.22, 10.1]]}}, "density": {"method": "The volume that VASP's r²SCAN+rVV10 gave after the learned potential's quench.", "known_error": "It was about 4% under the measured density in 32 chalcogenide glasses and films.", "g_per_cm3": 4.66}, "thermal_conductivity": {"method": "Calculated by the harmonic theory of Allen and Feldman, in r²SCAN+rVV10 without spin, by our plane-wave PAW DFT code. That relaxed the cell's atoms again at its volume, to 0.003 eV/Å, and found its force constants by perturbation theory, at 300 eV and Γ. They were interpolated to 4×4×4 wavevectors, with the long-ranged forces of the Born charges. A mode's diffusivity sums its couplings to the others by the heat flux, and we gave that sum's delta function a Gaussian's standard deviation of 0.35 meV, which is four spacings of the lower half of the modes. The modes have Bose–Einstein statistics, and the structure is frozen at every temperature. Anharmonicity, the long free paths of sound waves, any electrons' heat and a film's interfaces are left out.", "known_error": "It usually reads low, and it failed its check on changes. For about 35 chalcogenide glasses and films at room temperature, it gave a median of about 0.75 of the measured value, and 0.6 to 1.15 for eight in ten. Most bulk selenides read about 0.7, as did Ge₂Sb₂Te₅, the best-measured film, while one laboratory's films and two Te-rich glasses mostly read high. It followed the changes among bulk Ge–Ga–Se glasses, but among like tellurides it did worse than assuming none. Other temperatures are unchecked, and many such glasses soften or crystallise below 600 K.", "at_300_k_w_per_m_k": 0.152, "along_x_y_and_z_at_300_k_w_per_m_k": [0.153, 0.152, 0.151], "by_temperature_w_per_m_k": {"100 K": 0.141, "150 K": 0.147, "200 K": 0.15, "250 K": 0.151, "300 K": 0.152, "400 K": 0.153, "500 K": 0.153, "600 K": 0.153}}, "dielectric_response": {"method": "Perturbation theory in r²SCAN+rVV10 by our DFT code, on one shifted k-point, with the ions' part from the harmonic modes at Γ. One soft mode can dominate that part in a cell.", "known_error": "These weren't checked against measurements, and defect levels in a quenched cell's gap can inflate them. In 99 chalcogenide cells the electronic constant was a median 6% above that of a method in VASP, and the static one 9%.", "electronic_dielectric_constant": 9.04, "static_dielectric_constant": 19.6, "mean_born_charges_e": {"In": 2.91, "Se": -0.41}}, "run_times": ["r²SCAN+rVV10 relaxation, perturbation theory with a field and Allen–Feldman sums in our DFT code (97 atoms): 1,321 s on 16 vCPUs (AMD EPYC)."]}